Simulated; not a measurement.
{"formula": "Ti4CN", "space_group": "P2/m", "property": "plasma frequency and Fermi velocity", "method": {"name": "r²SCAN", "program": "The DFT code and BoltzTraP2 26.3.1", "known_error": "In our tests on 28 metals, its plasma frequencies missed the measured ones by 13% in the median and were mostly too high, most of all in the magnets Fe and FeSn, at 1.7 and 2.6 times the measured."}, "notes": ["BoltzTraP2 interpolated the bands from 697 irreducible k-points. The sums over the Fermi surface are at 300 K, without spin–orbit coupling. The plasma frequency is Drude's, unscreened. All electrons are taken to have one mean free path λ, which isn't calculated. Correlations that make electrons heavier are left out.", "These are the figures of the magnetic order that is given, and can change much with that order."], "caution": "The crystal's structure or ground state is in some doubt; see the notes after the results.", "values": {"plasma_frequency_eV": 3.39, "rms_fermi_velocity_1e5_m_per_s": 2.83, "resistivity_times_mean_free_path_1e-16_ohm_m2": 13.1, "lowest_plasma_frequency_eV": 3.03, "highest_plasma_frequency_eV": 3.6, "resistivity_times_mean_free_path_along_best_axis_1e-16_ohm_m2": 11.9, "resistivity_times_mean_free_path_along_worst_axis_1e-16_ohm_m2": 15.4, "spin_polarisation_of_current_percent": 19}, "structure": {"cell": {"a": 4.839, "b": 3.024, "c": 5.241, "beta": 90.22}, "sites": [["Ti", "2m", 0.2389, 0, 0.3363], ["Ti", "2n", 0.2425, 0.5, 0.8317], ["C", "1a", 0, 0, 0], ["N", "1f", 0, 0.5, 0.5]], "relaxed_in": "r²SCAN", "starting_structure": "a calculated one from the Alexandria database"}, "ground_state": {"method": "r²SCAN", "program": "dft", "energy_above_hull_meV_per_atom": 42, "magnetic_order": "ferromagnetic", "kind_of_order_is_decided_in_this_method": false}, "notes_on_the_results": {"notes": ["The plasma frequency is 3.60 eV normal to the ab plane, 3.53 along b and 3.03 along a, with a root mean square of 3.39.", "The resistivity times λ is 11.9 × 10⁻¹⁶ Ω m² at 3° from the normal to the ab plane, 12.4 along b and 15.4 at 3° from a, with a harmonic mean of 13.1.", "The mean plasma frequency is 2.62 eV for the majority spin and 2.15 eV for the minority spin, which add in squares. In these sums the two spins have 0.47 and 0.24 states per eV and atom, with root-mean-square velocities of 2.67 and 3.11 × 10⁵ m/s. With one relaxation time, the current's spin polarisation is 19%, in favour of the majority spin.", "The remaining notes are on the crystal's structure and ground state.", "Another structure of this formula, one from Alexandria in space group P2_1/c, lies 42 meV per atom below the crystal.", "The magnetic order is undecided, since the lowest states are too close to rank with confidence. DFT often gives a metal weak moments that the real one lacks, so this one's may not be real."]}, "run_times": {"this_property": ["r²SCAN single point with band energies, 3 runs (6 atoms, 1,120 k-points, spin-polarised): from 19 s (bands at 697 k-points) to 20 s (bands at 320 k-points) on 16 vCPUs (AMD EPYC), summing to 59 s.", "BoltzTraP2, band interpolation and Boltzmann transport, 2 runs (6 atoms, 10 bands): 6 s (258 irreducible k-points) and 6 s (697 irreducible k-points) on 4 vCPUs (Intel Xeon).", "Together these used 17 vCPU-minutes."]}}